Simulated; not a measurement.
{"formula": "GaAl7N8", "space_group": "Cm", "property": "a dopant's or impurity's charge states, levels and formation energy", "of": {"defect": "C on Al's site", "site": ["Al", "4b", 0.2511, 0.2502, 0.5008]}, "series": ["Guests on Al's site in GaAl7N8 (Cm)", "C on Al's site in different crystals"], "results": {"r²SCAN": {"method": {"name": "r²SCAN supercell at one k-point, searched from several starting structures in PBEsol, corrected for its size, and set against HSE06's band edges, with the energies of the states that are stable or nearly so from a larger supercell of 128 atoms", "program": "VASP 6.6.1 for the supercells and the alignment of the band edges, and our DFT code for the host's permittivities, gap in HSE06 and competing phases, with our own scripts for the search, the relaxations and the size correction", "known_error": "As it's run here, 16 levels of single donors were 0.12 eV from measured ones on average, or 39% of their mean depth. It gave no value for 4 more, which may be the harder ones. The tests of the method as it's run here weren't blind: the calculation, and our rules for which values count, were refined after results on those cases had been seen, though nothing was fitted to them. With earlier builds and no larger supercell, a blind test missed our pass mark on 20 donors, whose depths were 0.15 eV from measured ones on average (75% of the mean depth). Formation energies were checked only for 8 interstitial 3d metals in Si, and were 0.43 eV (16%) from measured ones on average, and mostly too low.", "formation_energies": "They are VASP's, all lowered by 0.03 eV, which is our DFT code's difference from it on single points at a charge of +1, each with its own elements. That is because VASP's PAW files here are lighter."}, "values": {"host_band_gap_in_HSE06_eV": 5.23, "stable_charges": [1, 0, -1, -2, -3], "transition_levels": [{"charges": "+1/0", "above_valence_band_eV": 3.68, "below_conduction_band_eV": 1.55}, {"charges": "0/-1", "above_valence_band_eV": 4.14, "below_conduction_band_eV": 1.09}, {"charges": "-1/-2", "above_valence_band_eV": 5.03, "below_conduction_band_eV": 0.2}, {"charges": "-2/-3", "above_valence_band_eV": 5.11, "below_conduction_band_eV": 0.12}], "formation_energy_with_fermi_level_at_valence_band_top_eV": {"+1": 2.1, "0": 5.78, "-1": 9.92, "-2": 14.95, "-3": 20.06}, "formation_energy_with_fermi_level_in_mid_gap_eV": 4.72, "growth_for_these_energies": {"favours_the_defect": "most", "chemical_potentials_from_elements_at_0_K_eV": {"C": 0.0, "Al": -2.23}, "in_equilibrium_with": ["elemental C", "N₂ gas at 1000 K and 1 bar", "solid AlN from the Materials Project"]}, "unpaired_electrons": {"+1": 0, "0": 1, "-1": 0, "-2": 1, "-3": 0}, "capture_of_a_carrier": {"charge_before": 0, "captures": "hole", "zero_phonon_line_eV": 3.68, "relaxation_energy_eV": 1.07, "mean_phonon_energy_meV": 72, "huang_rhys_factor": 14.8, "classical_barrier_to_nonradiative_capture_eV": 1.59, "emission_peak_if_radiative_eV": 2.61, "emission_width_at_300_K_eV": 0.7}}, "bader_charges": {"method": "Bader's partition of r²SCAN's density in our DFT code, on VASP's structures and spins, in units of e. They are usually much smaller than formal charges.", "by_the_cell's_charge": {"+1": {"guest": 1.02, "atom_that_it_replaces": 2.5, "nearest_neighbours": [{"element": "N", "count": 4, "mean_charge": -1.82, "in_the_perfect_crystal": -2.39}]}, "0": {"guest": 0.86, "atom_that_it_replaces": 2.5, "nearest_neighbours": [{"element": "N", "count": 3, "mean_charge": -1.83, "in_the_perfect_crystal": -2.36}]}, "−1": {"guest": 0.22, "atom_that_it_replaces": 2.5, "nearest_neighbours": [{"element": "N", "count": 3, "mean_charge": -1.86, "in_the_perfect_crystal": -2.36}]}, "−2": {"guest": -0.12, "atom_that_it_replaces": 2.5, "nearest_neighbours": [{"element": "N", "count": 2, "mean_charge": -1.82, "in_the_perfect_crystal": -2.29}]}, "−3": {"guest": -0.42, "atom_that_it_replaces": 2.5, "nearest_neighbours": [{"element": "N", "count": 1, "mean_charge": -1.79, "in_the_perfect_crystal": -2.29}]}}}, "second_code": {"method": "Our DFT code repeated the stable states in r²SCAN as single points on VASP's structures and spins, with its own PAW files and its own energies of the elements. It then searched each for a lower electronic state, with the spin free and the atoms held. The structures, the band edges, any change in a larger supercell and any hydrogen-like estimate are taken from the first calculation, so those aren't checked.", "levels_above_valence_band": {"(+1/0)": {"VASP_eV": 3.68, "dft_eV": 3.71, "difference_as_percent_of_the_gap": 0.5}, "(0/−1)": {"VASP_eV": 4.14, "dft_eV": 4.14, "difference_as_percent_of_the_gap": 0.2}, "(−1/−2)": {"VASP_eV": 5.03, "dft_eV": 5.03, "difference_as_percent_of_the_gap": -0.1}, "(−2/−3)": {"VASP_eV": 5.11, "dft_eV": 5.02, "difference_as_percent_of_the_gap": -1.7}}, "formation_energy_from_the_elements_in_mid_gap": {"VASP_eV": 6.97, "dft_eV": 6.95, "difference_as_percent": -0.4}, "search_by_charge": {"+1": "It found no state more than 0.05 eV lower.", "0": "It found no state more than 0.05 eV lower.", "−1": "It found no state more than 0.05 eV lower.", "−2": "It found no state more than 0.05 eV lower.", "−3": "It found no state more than 0.05 eV lower."}}, "g0w0": {"method": "Our DFT code ran G₀W₀ from r²SCAN, without spin–orbit coupling, on the host's own cell, with a k-mesh of 3×3×3, and on the defect's closed shells, with the supercell's 64 sites and one k-point. A closed shell's quasiparticle gives the level with the atoms held, and our own code corrects that for the cell's size, taking its charge as a point. VASP's energy of the relaxation that follows is added where an electron leaves, and subtracted where one arrives. A level that takes several electrons at once is the mean of its steps. These levels weren't converged in the cell's size or checked against measurements, and a d or f level can depend strongly on the functional from which G₀W₀ starts.", "host's_gap_eV": 5.96, "levels": {"(0/−1)": {"r²SCAN's_level_as_percent_of_HSE06's_gap": 79, "G₀W₀'s_level_above_its_valence_band_eV": 4.39, "as_percent_of_its_gap": 74, "steps": [{"from_charge": -1, "to_charge": 0, "G₀W₀'s_level_with_the_atoms_held_eV": 2.87, "r²SCAN's_relaxation_energy_eV": 1.52}]}, "(−2/−3)": {"r²SCAN's_level_as_percent_of_HSE06's_gap": 98, "G₀W₀'s_level_above_its_valence_band_eV": 5.42, "as_percent_of_its_gap": 91, "steps": [{"from_charge": -3, "to_charge": -2, "G₀W₀'s_level_with_the_atoms_held_eV": 4.2, "r²SCAN's_relaxation_energy_eV": 1.07, "change_in_a_larger_supercell_eV": 0.16}]}}}}, "HSE06": {"method": {"name": "HSE06 supercell at one k-point, with the atoms relaxed from where r²SCAN left them after a search in PBEsol, and corrected for its size, with r²SCAN's changes of energy in a larger supercell of 128 atoms", "program": "Our DFT code, after the semilocal runs in VASP 6.6.1, with our own scripts for the search, the relaxations and the size correction", "known_error": "As it's run here, 19 levels of single donors were 0.10 eV from measured ones on average, or 32% of their mean depth. It gave no value for 1 more, which may be the harder ones. The tests of the method as it's run here weren't blind: the calculation, and our rules for which values count, were refined after results on those cases had been seen, though nothing was fitted to them. With an earlier build of VASP, no larger supercell and the atoms held, a blind test missed our pass mark on 20 donors, whose depths were 0.13 eV from measured ones on average (59% of the mean depth)."}, "values": {"host_band_gap_eV": 5.23, "stable_charges": [1, 0, -1, -3], "further_charges_may_be_stable": true, "transition_levels": [{"charges": "+1/0", "above_valence_band_eV": 3.76, "below_conduction_band_eV": 1.47}, {"charges": "0/-1", "above_valence_band_eV": 4.04, "below_conduction_band_eV": 1.19}, {"charges": "-1/-3", "above_valence_band_eV": 5.03, "below_conduction_band_eV": 0.19}], "capture_of_a_carrier": {"charge_before": 0, "captures": "hole", "zero_phonon_line_eV": 3.76, "relaxation_energy_eV": 1.23, "mean_phonon_energy_meV": 76, "huang_rhys_factor": 16.2, "classical_barrier_to_nonradiative_capture_eV": 1.31, "emission_peak_if_radiative_eV": 2.53, "emission_width_at_300_K_eV": 0.76}}}, "DD-RSH-CAM": {"method": {"name": "DD-RSH-CAM supercell at one k-point, with the atoms relaxed from where r²SCAN left them after a search in PBEsol, and corrected for its size, with r²SCAN's changes of energy in a larger supercell of 128 atoms", "program": "Our DFT code, after the semilocal runs in VASP 6.6.1, with our own scripts for the search, the relaxations and the size correction", "known_error": "As it's run here, 20 levels of single donors were 0.15 eV from measured ones on average, or 50% of their mean depth, and mostly too deep. The tests of the method as it's run here weren't blind: the calculation, and our rules for which values count, were refined after results on those cases had been seen, though nothing was fitted to them. With an earlier build of VASP, no larger supercell and the atoms held, a blind test missed our pass mark on 17 donors, whose depths were 0.19 eV from measured ones on average (79% of the mean depth)."}, "values": {"host_band_gap_eV": 5.99, "stable_charges": [1, 0, -1, -3], "further_charges_may_be_stable": true, "transition_levels": [{"charges": "+1/0", "above_valence_band_eV": 4.25, "below_conduction_band_eV": 1.74}, {"charges": "0/-1", "above_valence_band_eV": 4.69, "below_conduction_band_eV": 1.3}, {"charges": "-1/-3", "above_valence_band_eV": 5.51, "below_conduction_band_eV": 0.48}], "capture_of_a_carrier": {"charge_before": 0, "captures": "hole", "zero_phonon_line_eV": 4.25, "relaxation_energy_eV": 1.13, "mean_phonon_energy_meV": 84, "huang_rhys_factor": null, "classical_barrier_to_nonradiative_capture_eV": 2.14, "emission_peak_if_radiative_eV": 3.11, "emission_width_at_300_K_eV": 0.75}}}}, "agreement": "The functionals r²SCAN, HSE06 and DD-RSH-CAM agree that this defect can turn positive (a donor level) or negative (an acceptor level), but not on its charges: in r²SCAN it is stable at a charge of +1, 0, −1, −2 and −3; in HSE06 and DD-RSH-CAM at +1, 0, −1 and −3. A level counts here however deep it is, and needn't dope the crystal. Further charges may be stable in HSE06 and DD-RSH-CAM. Of the levels that can be compared, (−1/−3) differs most: HSE06 and DD-RSH-CAM put it 96% and 92% of the way up their gaps, and differ by 4% of the gap. These results aren't independent: the hybrids start from r²SCAN's structures and spins, or from each other's, and try no other charge, and r²SCAN takes HSE06's band edges.", "formation_energy_from_the_elements_in_mid_gap": {"about": "The guest comes from its element at 0 K, and any atom that it replaces returns to its own, so no compound limits their chemical potentials. The Fermi level is in the middle of HSE06's gap, and each method has its own lowest charge there. The elements have r²SCAN's structures and magnetic orders in each method, but for weak moments and moves worth under 0.05 eV, and any change that r²SCAN found in a larger supercell is added in each. Unless it's noted otherwise, the r²SCAN and rev-vdW-DF2 values are VASP's, shifted by our DFT code's difference from it on single points in r²SCAN. The HSE06 value comes from the same code and supercells as its levels, with no dispersion forces. The rev-vdW-DF2 value comes from single points in VASP on r²SCAN's structures and spins, at each charge within 0.5 eV of the lowest in r²SCAN. HSE06's and rev-vdW-DF2's formation energies haven't been checked against measurements.", "r²SCAN": {"program": "VASP, shifted towards our DFT code", "charge": 1, "energy_eV": 6.95}, "HSE06": {"program": "our DFT code", "charge": 1, "energy_eV": 6.79, "by_charge_with_fermi_level_at_valence_band_top_eV": {"+1": 4.18, "0": 7.94, "−1": 11.98, "−3": 22.05}}, "rev-vdW-DF2": {"program": "VASP, shifted towards our DFT code", "charge": 1, "energy_eV": 6.22}, "agreement": {"on_the_sign": "they agree", "spread_eV": 0.73, "spread_as_percent_of_the_mean_size": 11}}, "explaining_quantities": {"about": "These are for the first supercell, and the charges that came out stable, except those whose energy is only an estimate. Each functional relaxes from the last one's structure, and stops once it's predicted to gain under 8 meV more (16 in r²SCAN, after its first step), so distances may be a few hundredths of an Å off its own minimum, or still the last one's. One k-point can split bonds that should be equal, by as much as 6% for a soft centre in a narrow gap, and so a splitting of that size doesn't show a real distortion. A guest's move off its site may be false too. Orbitals are Kohn–Sham ones at the supercell's one k-point, which misses the band edges, and count from that functional's own valence-band top with no correction for the cell's charge, so they aren't transition levels. The nearest atoms needn't all be bonded.", "host_band_edges_on_r²SCAN's_structure_with_the_mean_potentials_aligned": {"r²SCAN": {"valence_band_top_eV": 0.0, "conduction_band_bottom_eV": 4.48}, "HSE06": {"valence_band_top_eV": -0.63, "conduction_band_bottom_eV": 4.59}}, "host_static_permittivity_in_r²SCAN_principal_values": [8.0, 8.0, 9.3], "r²SCAN": {"moments_and_shares": "within VASP's atomic spheres", "nearest_atoms_of_the_replaced_atom_Å": {"N": [1.88, 1.88, 1.89, 1.9]}, "by_charge": {"+1": {"nearest_atoms_Å": {"N": [1.56, 1.57, 1.57, 1.59]}, "guest_off_its_site_Å": 0.02, "largest_move_of_a_host_atom_Å": 0.32, "the_cell's_moment_μB": 0, "highest_filled_orbital": {"eV": -0.13, "percent_on_the_guest": 0}, "lowest_empty_orbital": {"eV": 4.97, "percent_on_the_guest": 11}}, "0": {"nearest_atoms_Å": {"N": [1.48, 1.48, 1.48], "Al": [2.65]}, "guest_off_its_site_Å": 0.61, "largest_move_of_a_host_atom_Å": 0.33, "the_cell's_moment_μB": 1, "moment_on_the_guest_μB": 0.45, "highest_filled_orbital": {"eV": 2.7, "percent_on_the_guest": 52}, "lowest_empty_orbital": {"eV": 4.81, "percent_on_the_guest": 42}}, "-1": {"nearest_atoms_Å": {"N": [1.56, 1.56, 1.57], "Al": [2.23]}, "guest_off_its_site_Å": 0.99, "largest_move_of_a_host_atom_Å": 0.32, "the_cell's_moment_μB": 0, "highest_filled_orbital": {"eV": 2.27, "percent_on_the_guest": 41}, "lowest_empty_orbital": {"eV": 5.33, "percent_on_the_guest": 4}}, "-2": {"nearest_atoms_Å": {"N": [1.5, 1.52], "Al": [2.13, 2.15]}, "guest_off_its_site_Å": 1.06, "largest_move_of_a_host_atom_Å": 0.6, "the_cell's_moment_μB": 1, "moment_on_the_guest_μB": 0.43, "highest_filled_orbital": {"eV": 3.0, "percent_on_the_guest": 51}, "lowest_empty_orbital": {"eV": 5.15, "percent_on_the_guest": 36}}, "-3": {"nearest_atoms_Å": {"N": [1.3], "Ga": [1.88], "Al": [2.0, 2.18]}, "guest_off_its_site_Å": 1.79, "largest_move_of_a_host_atom_Å": 0.61, "the_cell's_moment_μB": 0, "highest_filled_orbital": {"eV": 2.75, "percent_on_the_guest": 26}, "lowest_empty_orbital": {"eV": 4.01, "percent_on_the_guest": 35}}}}, "HSE06": {"moments_and_shares": "Hirshfeld's and Voronoi's, in our DFT code", "nearest_atoms_of_the_replaced_atom_Å": {"N": [1.88, 1.88, 1.89, 1.9]}, "by_charge": {"+1": {"nearest_atoms_Å": {"N": [1.56, 1.56, 1.57, 1.58]}, "guest_off_its_site_Å": 0.02, "largest_move_of_a_host_atom_Å": 0.33, "the_cell's_moment_μB": 0, "highest_filled_orbital": {"eV": -0.13, "percent_on_the_guest": 0}, "lowest_empty_orbital": {"eV": 5.77, "percent_on_the_guest": 5}}, "0": {"nearest_atoms_Å": {"N": [1.48, 1.48, 1.48], "Al": [2.65]}, "guest_off_its_site_Å": 0.61, "largest_move_of_a_host_atom_Å": 0.33, "the_cell's_moment_μB": 1, "moment_on_the_guest_μB": 0.51, "highest_filled_orbital": {"eV": 2.85, "percent_on_the_guest": 44}, "lowest_empty_orbital": {"eV": 5.42, "percent_on_the_guest": 37}}, "-1": {"nearest_atoms_Å": {"N": [1.56, 1.57, 1.57], "Al": [2.23]}, "guest_off_its_site_Å": 0.97, "largest_move_of_a_host_atom_Å": 0.31, "the_cell's_moment_μB": 0, "highest_filled_orbital": {"eV": 2.3, "percent_on_the_guest": 38}, "lowest_empty_orbital": {"eV": 6.12, "percent_on_the_guest": 2}}, "-3": {"nearest_atoms_Å": {"N": [1.29], "Ga": [1.89], "Al": [2.01, 2.19]}, "guest_off_its_site_Å": 1.8, "largest_move_of_a_host_atom_Å": 0.62, "the_cell's_moment_μB": 0, "highest_filled_orbital": {"eV": 2.75, "percent_on_the_guest": 31}, "lowest_empty_orbital": {"eV": 5.02, "percent_on_the_guest": 36}}}}, "DD-RSH-CAM": {"moments_and_shares": "Hirshfeld's and Voronoi's, in our DFT code", "nearest_atoms_of_the_replaced_atom_Å": {"N": [1.88, 1.88, 1.89, 1.9]}, "by_charge": {"+1": {"nearest_atoms_Å": {"N": [1.56, 1.56, 1.57, 1.58]}, "guest_off_its_site_Å": 0.02, "largest_move_of_a_host_atom_Å": 0.33, "the_cell's_moment_μB": 0, "highest_filled_orbital": {"eV": -0.14, "percent_on_the_guest": 0}, "lowest_empty_orbital": {"eV": 6.65, "percent_on_the_guest": 4}}, "0": {"nearest_atoms_Å": {"N": [1.48, 1.48, 1.48], "Al": [2.64]}, "guest_off_its_site_Å": 0.61, "largest_move_of_a_host_atom_Å": 0.33, "the_cell's_moment_μB": 1, "moment_on_the_guest_μB": 0.53, "highest_filled_orbital": {"eV": 2.97, "percent_on_the_guest": 44}, "lowest_empty_orbital": {"eV": 6.52, "percent_on_the_guest": 32}}, "-1": {"nearest_atoms_Å": {"N": [1.56, 1.56, 1.57], "Al": [2.23]}, "guest_off_its_site_Å": 0.98, "largest_move_of_a_host_atom_Å": 0.31, "the_cell's_moment_μB": 0, "highest_filled_orbital": {"eV": 2.42, "percent_on_the_guest": 39}, "lowest_empty_orbital": {"eV": 6.98, "percent_on_the_guest": 2}}, "-3": {"nearest_atoms_Å": {"N": [1.28], "Ga": [1.9], "Al": [2.01, 2.2]}, "guest_off_its_site_Å": 1.81, "largest_move_of_a_host_atom_Å": 0.62, "the_cell's_moment_μB": 0, "highest_filled_orbital": {"eV": 2.86, "percent_on_the_guest": 32}, "lowest_empty_orbital": {"eV": 6.04, "percent_on_the_guest": 35}}}}}, "structure": {"host": {"relaxed_in": "r²SCAN", "relaxed_by": "our DFT code", "cell": {"a": 10.019, "b": 6.231, "c": 7.364, "beta": 132.87}, "sites": [["Ga", "2a", 0, 0, 0], ["Al", "2a", 0.0854, 0, 0.6667], ["Al", "2a", 0.5012, 0, 0.0005], ["Al", "2a", 0.5827, 0, 0.666], ["Al", "4b", 0.2511, 0.2502, 0.5008], ["Al", "4b", 0.3348, 0.2494, 0.1681], ["N", "2a", 0.3109, 0, 0.0007], ["N", "2a", 0.3929, 0, 0.6667], ["N", "2a", 0.8052, 0, 1], ["N", "2a", 0.8928, 0, 0.6602], ["N", "4b", 0.0613, 0.2506, 0.5008], ["N", "4b", 0.1471, 0.2548, 0.1709]], "starting_structure": "an ordered model of a disordered alloy, made by putting other elements into a structure from the Materials Project or the Crystallography Open Database and relaxing it with the learned potential PET-OMat"}, "defect_in_r²SCAN": {"supercell_vectors_Å": [[-5.009, -6.231, -5.396], [5.009, -6.231, 5.396], [-5.01, -6.231, 5.398]], "the_16_nearest_atoms_from_the_guest_by_charge_Å": {"+1": [["N", 0.53, 0.03, -1.47], ["N", 0.54, 1.29, 0.71], ["N", -1.57, 0.0, 0.0], ["N", 0.51, -1.3, 0.75], ["Al", -2.4, -1.57, 0.9], ["Al", -2.41, -0.01, -1.79], ["Al", -2.43, 1.56, 0.89], ["Al", 2.51, -0.01, -1.73], ["Al", 2.5, -1.51, 0.86], ["Al", 0.0, 1.56, -2.63], ["Al", 2.52, 1.5, 0.87], ["Ga", -0.01, 1.49, 2.67], ["Ga", 0.0, -1.57, -2.63], ["Al", -0.01, 3.07, -0.03], ["Al", 0.0, -1.5, 2.68], ["Al", 0.0, -3.09, -0.03]], "0": [["N", -1.42, -0.36, 0.21], ["N", 0.69, 0.91, 0.94], ["N", 0.69, -0.36, -1.26], ["Al", 0.17, 2.64, 0.23], ["Al", 0.18, 1.12, -2.41], ["N", 0.83, -2.24, 1.29], ["Al", -2.28, -0.47, -1.54], ["Al", -2.29, 1.1, 1.17], ["Al", 2.67, -0.49, -1.43], ["Al", 2.68, 0.99, 1.14], ["Ga", 0.17, -2.04, -2.3], ["Ga", 0.18, 0.97, 2.92], ["N", 0.82, 2.63, -1.51], ["Al", -2.1, -2.04, 1.16], ["N", -1.71, 1.09, -2.42], ["N", -1.71, 2.66, 0.29]], "-1": [["N", -1.36, -0.66, 0.37], ["N", 0.82, -0.74, -1.11], ["N", 0.84, 0.58, 1.19], ["Al", 0.22, 2.19, 0.36], ["Al", 0.22, 0.79, -2.09], ["Al", -2.21, 0.78, 1.34], ["Al", -2.21, -0.78, -1.36], ["N", 0.95, 2.35, -1.36], ["N", -1.67, 0.77, -2.26], ["N", -1.67, 2.35, 0.47], ["N", 0.92, -2.59, 1.48], ["Al", 2.75, -0.82, -1.25], ["Al", 2.76, 0.67, 1.33], ["Ga", 0.26, -2.35, -2.11], ["Ga", 0.27, 0.65, 3.1], ["Al", -1.99, -2.32, 1.32]], "-2": [["N", 0.68, -0.79, -1.08], ["N", 0.69, 0.54, 1.23], ["Al", -0.09, 2.09, 0.42], ["Al", -0.09, 0.7, -2.03], ["N", 0.61, 2.29, -1.3], ["N", -2.56, -0.92, 0.54], ["Al", 2.57, -0.91, -1.19], ["Al", 2.58, 0.59, 1.4], ["N", -2.0, 0.66, -2.18], ["N", -1.99, 2.22, 0.55], ["Al", -2.62, -0.89, -1.26], ["Al", -2.62, 0.65, 1.41], ["N", 0.61, -2.65, 1.53], ["Ga", -0.05, -2.4, -2.03], ["Ga", -0.04, 0.56, 3.1], ["N", 3.21, -0.95, 0.56]], "-3": [["N", 1.14, 0.6, 0.11], ["Ga", -0.04, -1.64, -0.92], ["Al", 0.02, 1.81, -0.86], ["Al", -2.17, 0.19, -0.04], ["N", -2.01, -1.49, -1.0], ["N", -1.9, 1.86, -0.99], ["N", -2.23, 0.18, 1.79], ["Al", 2.91, 0.2, 0.04], ["N", 0.7, -1.4, -2.73], ["N", 0.74, -3.09, 0.02], ["N", 0.67, 1.72, -2.68], ["N", 0.76, -1.55, 2.77], ["N", 0.68, 3.32, 0.01], ["Al", 0.11, -2.92, 1.79], ["N", 0.8, 1.91, 2.74], ["Al", 0.08, 0.16, -3.57]]}}}, "notes": {"on all the methods": ["Charges from +1 to −3 were calculated, in a supercell of 64 atoms whose images lie 9.6 Å apart. There, at one mean-value k-point, away from Γ, VASP relaxed 120 defect structures with PBEsol, and then, with r²SCAN, the best at each charge that the defect held. A relaxation stops, often at its first step in the second functional, once it is predicted to gain under 4 meV more in the first or 8 meV in the second (16 after its first step), and that gain is counted. One that runs out of steps may have up to 50 meV left. The size correction (after Kumagai and Oba) uses a static permittivity of 8.0 to 9.3 by axis. Of the structures in PBEsol, 52 began from random distortions on the reported site, at charges of +1, 0, −1, −2 and −3. Where PBEsol left other forms near the best there, the lowest few were relaxed in r²SCAN too. Last, five in PBEsol began from the best structure of a nearby charge. That stage, with its finds carried to nearby charges, lowered the first supercell's own state by 0.20 eV at −2. Since the first supercell's size can decide between close structures, one more of them, at a charge of −3, was relaxed in r²SCAN in a larger one too. No clearly lower state came of that. Each of three sites of Al had its own search through the charges. The numbers here are for the site Al4, on which the defect costs least in r²SCAN, to within 0.05 eV, at a charge of 0. Of the five sites that Al has, only three were calculated.", "The levels on the other sites are only for information, and are from r²SCAN's energies in the first supercell, counted from HSE06's valence-band top. On Al5 it costs 0.10 eV more in mid-gap, and has (+1/0) at 3.61 eV; (0/−1) at 4.07 eV. On Al3 it costs 0.21 eV more in mid-gap, and has (+1/0) at 3.66 eV; (0/−1) at 4.04 eV.", "Only the nearest neighbours are listed, so longer bonds may be left out.", "An element's sites are numbered in the order in which the structure lists them.", "Every value leaves out spin–orbit coupling, which in r²SCAN hardly changes the host's gap.", "The host was relaxed with its symmetry kept. On a coarser k-mesh that both codes took, VASP's gap with the supercell's PAW files differs from our DFT code's in HSE06 by −0.008 eV (−0.2%), and in DD-RSH-CAM by −0.045 eV (−0.7%). The conduction-band bottom is set by our DFT code's gap, so depths below it from VASP's cells would change by as much against VASP's own.", "DD-RSH-CAM's share of exact exchange comes from the electronic permittivity in r²SCAN, and wasn't made self-consistent. Fitted to the screening in the random-phase approximation on r²SCAN's bands, its inverse range is 1.44 Å⁻¹.", "The search can still miss a lower structure. In 91 settled defects of a random sample, twelve further random starting structures at each charge that they held lowered the least energy at some Fermi level by over 0.1 eV in 11, in r²SCAN's first supercell. The median of those falls was 0.4 eV (17% of the gap), and the largest 1.9 eV. Counting unstable charges too, 27 of 424 states fell by over 0.1 eV. This record's values include no such further random structures.", "At a charge of −2, the stage with random starts replaced the search's earlier state, for a gain of under 0.5 eV. That earlier state didn't go on to any larger supercell or hybrid, where it could be the lower. ", "To scale any error here, 0.1 eV is 1.9% of this crystal's gap in HSE06. The tests and other runs of ours that the methods' notes cite mostly used earlier builds of the programs."], "on r²SCAN": ["Aligned by the mean electrostatic potential, HSE06's valence-band top lies 0.63 eV below r²SCAN's, and its conduction-band bottom 0.11 eV above r²SCAN's, whose gap is 4.48 eV with the supercell's settings. Unless it is said below, a deep level stays put while those edges move, so its depth changes by that edge's shift.", "With r²SCAN, VASP also relaxed the states that are stable or nearly so in a larger supercell, of 128 atoms whose images lie 11.8 Å apart, and corrected them likewise. That changed their energies by +0.08 eV at +1, +0.07 eV at 0, +0.07 eV at −1, +0.19 eV at −2 and +0.35 eV at −3. The results include those changes, while the structures and the relaxation that follows a capture are the first cell's. Any other charge takes the change of the nearest one that was repeated. Counting from the valence-band top, the first cell alone gave (+1/0) at 3.70 eV; (0/−1) at 4.13 eV; (−1/−2) at 4.91 eV; (−2/−3) at 4.94 eV. A still larger cell might move (−1/−2) and (−2/−3) by up to as much again, either way.", "At a charge of +1, it has 4 N at 1.56 to 1.59 Å, where Al had 4 N at 1.89 Å. At a charge of 0, with one unpaired electron and 76% of the atoms' spin on one C, it has 3 N at 1.48 Å, where Al had 4 N at 1.89 Å (of which 1 N is now 2.72 Å away), and lies 0.6 Å off the site. At a charge of −1, it has 3 N at 1.56 Å, where Al had 4 N at 1.89 Å (of which 1 N is now 3.12 Å away), and lies 1.0 Å off the site. At a charge of −2, with one unpaired electron and 68% of the atoms' spin on one C, it has 2 N at 1.51 Å, where Al had 4 N at 1.89 Å (of which 2 N are now 2.78 to 3.13 Å away), and lies 1.1 Å off the site. At a charge of −3, it has 1 N at 1.30 Å, where Al had 4 N at 1.89 Å (of which 3 N are now 2.86 to 3.43 Å away), and lies 1.8 Å off the site.", "These energies put the crystal 2 meV per atom above its competing phases of other formulas, which is within the functional's error, so it is taken as level with them, which narrows the chemical potentials' range or fixes them.", "At a charge of 0 the defect can capture a hole from the valence-band top, which frees 3.68 eV. The atoms then move, by 3.6 amu^½ Å in mass-weighted distance, and give 1.07 eV to phonons, so the emission peaks at 2.61 eV. Of that relaxation, 0.26 eV is the correction for the cell's size, mostly for the ions' polarisation beyond it. The motion and its forces are only those within the cell. By the forces that set off that motion, the phonons' mean energy is 72 meV, and so the Huang–Rhys factor is 15. That makes the band 0.65 eV wide at half its height in the cold, and 0.70 eV at 300 K. The two states' parabolas cross 1.6 eV up, which is the classical barrier to capture without light. Any error in HSE06's gap passes into these energies. Stiff modes rule the phonons' mean energy, so the Huang–Rhys factor is a lower bound. In our tests of an earlier version of this method in GaN, emission peaks were 0.15 to 0.9 eV too low, or 4 to 26% of its gap.", "That near the conduction-band bottom, and at so high a charge, (−1/−2) and (−2/−3) may not lie in the gap at all, given the error of the correction for the cell's size.", "N₂ is taken as no richer than at 1000 K and 1 bar, and all else is at 0 K.", "The size correction reaches 2.7 eV in the first supercell, so the energy at a charge of −3 is less sure. The charge −2 is stable by only 0.04 eV, which is within this method's error, so it may not be stable at all. HSE06 often makes so wide a gap too narrow, by a few tenths of an eV or, in the widest, by over 2 eV, so levels may lie further from one edge or both than is given, and one just inside the true gap may be missed. The edges' error also passes into the formation energies of charged states, and of those with a shallow or localised carrier.", "The chemical potentials rest on energies at 0 K in r²SCAN, by our DFT code, of the elements, the host and any competing phases, each relaxed within its symmetry and searched for lower magnetic states in small cells. Those phases were picked from lists of known and predicted crystals by earlier calculations and learned potentials' estimates, so one may have been missed. Unmeasured cells that seem to be only the host with a little of the guest weren't counted."], "on HSE06": ["Our DFT code then relaxed the perfect cell and six of the defect's structures in HSE06, on the same lattice. The perfect cell's atoms moved by up to 0.01 Å, which gained 0.01 eV, and the defect's structures were given the same moves beforehand. The valence-band top and the gap of 5.23 eV are HSE06's by our DFT code for the crystal's own cell, whose atoms were relaxed likewise, but on a k-mesh and with its symmetry kept. That hardly changed the gap.", "At each structure's end our DFT code searched for a lower electronic state, with the net spin free. The atoms were held in that search, so it can miss a state that is lower only once they have moved. For the states that count it found none more than 0.03 eV lower.", "With r²SCAN, VASP also relaxed the states that are stable or nearly so in a larger supercell, of 128 atoms whose images lie 11.8 Å apart, and corrected them likewise. That changed their energies by +0.08 eV at +1, +0.07 eV at 0, +0.07 eV at −1, +0.19 eV at −2 and +0.35 eV at −3. HSE06 wasn't run in that cell, and its energies at those charges are given the same changes. A still larger cell might move a level by up to as much again, either way. Any other charge takes the change of the nearest one that was repeated.", "As the Fermi level rises through the gap, the defect's charge goes from +1 to 0, then −1, then −3. (+1/0) lies 3.76 eV above the valence-band top and 1.47 eV below the conduction-band bottom. (0/−1) lies 4.04 eV above the valence-band top and 1.19 eV below the conduction-band bottom. (−1/−3) lies 5.03 eV above the valence-band top and 0.19 eV below the conduction-band bottom. It takes more than one electron at once, but there the charge −2 lies 0.07 eV higher, so near that a negative U isn't shown.", "Counting from the valence-band top, the study from r²SCAN's energies, in the same gap, has (+1/0) at 3.68 eV; (0/−1) at 4.14 eV; (−1/−2) at 5.03 eV; (−2/−3) at 5.10 eV.", "At a charge of +1, it has 4 N at 1.56 to 1.58 Å, where Al had 4 N at 1.89 Å. At a charge of 0, with one unpaired electron and 51% of the atoms' spin on one C, it has 3 N at 1.48 Å, where Al had 4 N at 1.89 Å (of which 1 N is now 2.73 Å away), and lies 0.6 Å off the site. At a charge of −1, it has 3 N at 1.57 Å, where Al had 4 N at 1.89 Å (of which 1 N is now 3.12 Å away), and lies 1.0 Å off the site. At a charge of −3, it has 1 N at 1.29 Å, where Al had 4 N at 1.89 Å (of which 3 N are now 2.88 to 3.45 Å away), and lies 1.8 Å off the site.", "The defect's own relaxation in HSE06 gained 0.01 eV at +1, 0.01 eV at 0, 0.01 eV at −1, 0.01 eV at −2 and 0.02 eV at −3.", "At a charge of 0 the defect can capture a hole from the valence-band top, which frees 3.76 eV. The atoms then move, by 3.6 amu^½ Å in mass-weighted distance, and give 1.23 eV to phonons, so the emission peaks at 2.53 eV. Of that relaxation, 0.27 eV is the correction for the cell's size, mostly for the ions' polarisation beyond it. The motion and its forces are only those within the cell. By the forces that set off that motion, the phonons' mean energy is 76 meV, and so the Huang–Rhys factor is 16. That makes the band 0.72 eV wide at half its height in the cold, and 0.76 eV at 300 K. The two states' parabolas cross 1.3 eV up, which is the classical barrier to capture without light. Any error in HSE06's gap passes into these energies. Stiff modes rule the phonons' mean energy, so the Huang–Rhys factor is a lower bound. This hybrid's light, as it's calculated here, wasn't checked against measurement.", "That near the conduction-band bottom, and at so high a charge, (−1/−3) may not lie in the gap at all, given the error of the correction for the cell's size.", "HSE06 often makes so wide a gap too narrow, by a few tenths of an eV or, in the widest, by over 2 eV, so levels may lie further from one edge or both than is given, and one just inside the true gap may be missed."], "on DD-RSH-CAM": ["Our DFT code then relaxed the perfect cell and six of the defect's structures in DD-RSH-CAM, on the same lattice. The perfect cell's atoms moved by up to 0.01 Å, which gained 0.00 eV, and the defect's structures were given the same moves beforehand. The valence-band top and the gap of 5.99 eV are DD-RSH-CAM's by our DFT code for the crystal's own cell, whose atoms were relaxed likewise, but on a k-mesh and with its symmetry kept. That hardly changed the gap. DD-RSH-CAM's share of exact exchange falls from 100% at short range to 23% at long range, which is the inverse of the crystal's electronic permittivity, and is half way between at 0.3 Å.", "At each structure's end our DFT code searched for a lower electronic state, with the net spin free. The atoms were held in that search, so it can miss a state that is lower only once they have moved. For the states that count it found none more than 0.03 eV lower.", "With r²SCAN, VASP also relaxed the states that are stable or nearly so in a larger supercell, of 128 atoms whose images lie 11.8 Å apart, and corrected them likewise. That changed their energies by +0.08 eV at +1, +0.07 eV at 0, +0.07 eV at −1, +0.19 eV at −2 and +0.35 eV at −3. DD-RSH-CAM wasn't run in that cell, and its energies at those charges are given the same changes. A still larger cell might move a level by up to as much again, either way. Any other charge takes the change of the nearest one that was repeated.", "As the Fermi level rises through the gap, the defect's charge goes from +1 to 0, then −1, then −3. (+1/0) lies 4.25 eV above the valence-band top and 1.74 eV below the conduction-band bottom. (0/−1) lies 4.69 eV above the valence-band top and 1.30 eV below the conduction-band bottom. (−1/−3) lies 5.51 eV above the valence-band top and 0.48 eV below the conduction-band bottom. It takes more than one electron at once, but there the charge −2 lies 0.02 eV higher, so near that a negative U isn't shown.", "Counting from the valence-band top, the study from r²SCAN's energies, in HSE06's gap of 5.2 eV, has (+1/0) at 3.68 eV; (0/−1) at 4.14 eV; (−1/−2) at 5.03 eV; (−2/−3) at 5.10 eV. That puts (+1/0) 1.55 eV, (0/−1) 1.09 eV, (−1/−2) 0.20 eV and (−2/−3) 0.12 eV below HSE06's conduction-band bottom.", "At a charge of +1, it has 4 N at 1.56 to 1.58 Å, where Al had 4 N at 1.89 Å. At a charge of 0, with one unpaired electron and 53% of the atoms' spin on one C, it has 3 N at 1.48 Å, where Al had 4 N at 1.89 Å (of which 1 N is now 2.75 Å away), and lies 0.6 Å off the site. At a charge of −1, it has 3 N at 1.57 Å, where Al had 4 N at 1.89 Å (of which 1 N is now 3.14 Å away), and lies 1.0 Å off the site. At a charge of −3, it has 1 N at 1.28 Å, where Al had 4 N at 1.89 Å (of which 3 N are now 2.90 to 3.47 Å away), and lies 1.8 Å off the site.", "The defect's own relaxation in DD-RSH-CAM gained 0.01 eV at +1, 0.01 eV at 0, 0.01 eV at −1, 0.02 eV at −2 and 0.03 eV at −3.", "At a charge of 0 the defect can capture a hole from the valence-band top, which frees 4.25 eV. The atoms then move, by 3.6 amu^½ Å in mass-weighted distance, and give 1.13 eV to phonons, so the emission peaks at 3.11 eV. Of that relaxation, 0.27 eV is the correction for the cell's size, mostly for the ions' polarisation beyond it. The motion and its forces are only those within the cell. By the forces that set off that motion, the phonons' mean energy is 84 meV. That makes the band 0.73 eV wide at half its height in the cold, and 0.75 eV at 300 K. The two states' parabolas cross 2.1 eV up, which is the classical barrier to capture without light. Any error in DD-RSH-CAM's gap passes into these energies. Stiff modes rule the phonons' mean energy, and far softer ones the atoms' motion, so that Huang–Rhys factor can't be trusted. This hybrid's light, as it's calculated here, wasn't checked against measurement."]}, "run_times": ["HSE06 single point, with a search for lower states, in our DFT code, 2 runs (64 atoms): 48 to 145 s each on 8 vCPUs (AMD EPYC, Intel Xeon).", "HSE06 relaxation, with a search for lower states, in our DFT code, 7 runs (64 atoms): 83 to 1,175 s each on 8 vCPUs (AMD EPYC, Intel Xeon).", "HSE06 band edges of the host in our DFT code (16 atoms): 16 s on 16 vCPUs (AMD EPYC).", "HSE06 relaxation of the host's own cell in our DFT code (16 atoms): 155 s on 8 vCPUs (Intel Xeon).", "HSE06 band edges of the host in our DFT code (16 atoms): 84 s on 8 vCPUs (Intel Xeon).", "DD-RSH-CAM single point, with a search for lower states, in our DFT code, 2 runs (64 atoms): 99 to 205 s each on 8 vCPUs (AMD EPYC, Intel Xeon).", "DD-RSH-CAM relaxation, with a search for lower states, in our DFT code, 7 runs (64 atoms): 110 to 2,225 s each on 8 vCPUs (AMD EPYC, Intel Xeon).", "DD-RSH-CAM band edges of the host in our DFT code (16 atoms): 28 s on 16 vCPUs (AMD EPYC).", "DD-RSH-CAM relaxation of the host's own cell in our DFT code (16 atoms): 94 s on 8 vCPUs (AMD EPYC).", "DD-RSH-CAM band edges of the host in our DFT code (16 atoms): 79 s on 8 vCPUs (AMD EPYC).", "HSE06 single point of a reference in our DFT code, 2 runs (1 to 4 atoms): 12 to 26 s each on 8 vCPUs (AMD EPYC).", "r²SCAN single point, with a search for lower states, in our DFT code, 6 runs (64 atoms): 24 to 96 s each on 8 vCPUs (AMD EPYC, Intel Xeon).", "r²SCAN single point of a reference in our DFT code, 2 runs (1 to 4 atoms): 3 to 4 s each on 8 vCPUs (AMD EPYC).", "G₀W₀ of the host in our DFT code (16 atoms): 24 s on 16 vCPUs (AMD EPYC).", "G₀W₀ of a doped supercell in our DFT code, 2 runs (64 atoms): 34 to 103 s each on 16 vCPUs (AMD EPYC, Intel Xeon)."]}